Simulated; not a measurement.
{"formula": "CaCr2O4", "space_group": "Pnma", "property": "Raman spectrum", "method": {"name": "harmonic modes at Γ, from force constants by displacements in r²SCAN+U", "program": "The DFT code, with our own scripts for the modes and their symmetries", "known_error": "In our tests on 11 magnets with a gap, ten of them with a U, half of 62 measured Raman lines were met within 1.2%, and nine in ten within 3.8%."}, "notes": ["Only a few kinds of bond are examined in naming a mode's motion, so it may also stretch others.", "At third order the DFT code takes a magnet only in a GGA without a U, whose gap is usually far too narrow, and the response may then be several times too large.", "The magnetic order has less symmetry than the atoms, and the modes are averaged over its domains, so any splitting that it causes is left out.", "Scattering by magnons is left out.", "The remaining notes are on the crystal's structure and ground state.", "In our tests on oxides, the gap in r²SCAN with a U missed measured ones by 0.5 eV on average, and was about as often too wide as too narrow.", "r²SCAN+U can choose the wrong magnetic order, or give one to a crystal that really has none."], "structure": {"cell": {"a": 9.091, "b": 2.967, "c": 10.64}, "sites": [["Ca", "4c", 0.2404, 0.25, 0.1594], ["Cr", "4c", 0.0596, 0.25, 0.3871], ["Cr", "4c", 0.0836, 0.25, 0.8991], ["O", "4c", 0.0827, 0.25, 0.573], ["O", "4c", 0.2977, 0.25, 0.839], ["O", "4c", 0.3833, 0.25, 0.525], ["O", "4c", 0.4726, 0.25, 0.2852]], "relaxed_in": "r²SCAN+U (U = 1 eV on Cr)", "starting_structure": "a measured one from the Crystallography Open Database"}, "values": {"lines_allowed_by_symmetry": 42, "strongest_line_cm-1": null, "strongest_line_percent_of_area": null, "strongest_line_efficiency_1e-9_per_cm_per_sr": null, "total_efficiency_1e-9_per_cm_per_sr": null, "lines": [{"frequency_cm-1": 138, "symmetry": "Ag", "kinetic_energy_and_motion": "Cr 47%, O 31%, Ca 22%"}, {"frequency_cm-1": 161, "symmetry": "B1g", "kinetic_energy_and_motion": "Ca 56%, Cr 28%, O 16%"}, {"frequency_cm-1": 173, "symmetry": "B3g", "kinetic_energy_and_motion": "Ca 92%"}, {"frequency_cm-1": 194, "symmetry": "B1g", "kinetic_energy_and_motion": "Cr 45%, Ca 41%"}, {"frequency_cm-1": 199, "symmetry": "Ag", "kinetic_energy_and_motion": "Ca 69%, Cr 20%"}, {"frequency_cm-1": 206, "symmetry": "B2g", "kinetic_energy_and_motion": "Cr 53%, O 33%"}, {"frequency_cm-1": 210, "symmetry": "B3g", "kinetic_energy_and_motion": "Cr 81%, O 19%"}, {"frequency_cm-1": 227, "symmetry": "B3g", "kinetic_energy_and_motion": "Cr 77%, O 18%"}, {"frequency_cm-1": 228, "symmetry": "B2g", "kinetic_energy_and_motion": "Cr 52%, Ca 29%, O 19%"}, {"frequency_cm-1": 235, "symmetry": "B2g", "kinetic_energy_and_motion": "Ca 64%, O 23%"}, {"frequency_cm-1": 241, "symmetry": "Ag", "kinetic_energy_and_motion": "Ca 48%, Cr 37%"}, {"frequency_cm-1": 246, "symmetry": "B1g", "kinetic_energy_and_motion": "Cr 89%"}, {"frequency_cm-1": 302, "symmetry": "Ag", "kinetic_energy_and_motion": "Cr 52%, O 41%"}, {"frequency_cm-1": 304, "symmetry": "B2g", "kinetic_energy_and_motion": "Ca 44%, Cr 30%, O 26%"}, {"frequency_cm-1": 308, "symmetry": "B2g", "kinetic_energy_and_motion": "Cr 47%, O 36%, Ca 17%"}, {"frequency_cm-1": 323, "symmetry": "Ag", "kinetic_energy_and_motion": "O 41%, Cr 39%, Ca 21%"}, {"frequency_cm-1": 341, "symmetry": "Ag", "kinetic_energy_and_motion": "Cr 48%, O 34%, Ca 18%"}, {"frequency_cm-1": 355, "symmetry": "B2g", "kinetic_energy_and_motion": "Cr 42%, O 39%, Ca 19%"}, {"frequency_cm-1": 381, "symmetry": "B2g", "kinetic_energy_and_motion": "Cr 78%, O 22%"}, {"frequency_cm-1": 390, "symmetry": "Ag", "kinetic_energy_and_motion": "Cr 52%, O 39%"}, {"frequency_cm-1": 442, "symmetry": "B3g", "kinetic_energy_and_motion": "O 83%, Cr 17%; stretches Cr–O"}, {"frequency_cm-1": 442, "symmetry": "B1g", "kinetic_energy_and_motion": "O 86%; stretches Cr–O"}, {"frequency_cm-1": 444, "symmetry": "Ag", "kinetic_energy_and_motion": "O 50%, Cr 47%"}, {"frequency_cm-1": 449, "symmetry": "B2g", "kinetic_energy_and_motion": "O 80%, Cr 18%; stretches Cr–O"}, {"frequency_cm-1": 466, "symmetry": "B3g", "kinetic_energy_and_motion": "O 96%; stretches Cr–O"}, {"frequency_cm-1": 469, "symmetry": "B1g", "kinetic_energy_and_motion": "O 93%; stretches Cr–O"}, {"frequency_cm-1": 477, "symmetry": "Ag", "kinetic_energy_and_motion": "O 88%; stretches Cr–O"}, {"frequency_cm-1": 485, "symmetry": "B1g", "kinetic_energy_and_motion": "O 98%; stretches Cr–O"}, {"frequency_cm-1": 486, "symmetry": "B3g", "kinetic_energy_and_motion": "O 97%; stretches Cr–O"}, {"frequency_cm-1": 488, "symmetry": "B2g", "kinetic_energy_and_motion": "O 75%, Cr 24%"}, {"frequency_cm-1": 494, "symmetry": "Ag", "kinetic_energy_and_motion": "O 86%; stretches Cr–O"}, {"frequency_cm-1": 495, "symmetry": "B2g", "kinetic_energy_and_motion": "O 89%; stretches Cr–O"}, {"frequency_cm-1": 511, "symmetry": "B3g", "kinetic_energy_and_motion": "O 83%, Cr 17%; stretches Cr–O"}, {"frequency_cm-1": 511, "symmetry": "B1g", "kinetic_energy_and_motion": "O 83%, Cr 17%; stretches Cr–O"}, {"frequency_cm-1": 522, "symmetry": "Ag", "kinetic_energy_and_motion": "O 86%; stretches Cr–O"}, {"frequency_cm-1": 538, "symmetry": "B2g", "kinetic_energy_and_motion": "O 95%; stretches Cr–O"}, {"frequency_cm-1": 554, "symmetry": "Ag", "kinetic_energy_and_motion": "O 89%; stretches Cr–O"}, {"frequency_cm-1": 595, "symmetry": "Ag", "kinetic_energy_and_motion": "O 98%"}, {"frequency_cm-1": 611, "symmetry": "B2g", "kinetic_energy_and_motion": "O 89%; stretches Cr–O"}, {"frequency_cm-1": 633, "symmetry": "B2g", "kinetic_energy_and_motion": "O 86%; stretches Cr–O"}, {"frequency_cm-1": 680, "symmetry": "Ag", "kinetic_energy_and_motion": "O 90%; stretches Cr–O"}, {"frequency_cm-1": 699, "symmetry": "B2g", "kinetic_energy_and_motion": "O 86%; stretches Cr–O"}], "optical_modes_by_where_symmetry_allows_them": {"Raman": "14Ag + 7B1g + 14B2g + 7B3g", "infrared": "13B1u + 6B2u + 13B3u", "neither Raman nor infrared": "7Au"}}, "ground_state": {"method": "r²SCAN+U", "program": "dft", "energy_above_hull_meV_per_atom": 0, "magnetic_order": "antiferromagnetic"}, "notes_on_the_results": {"notes": ["The run for the Raman lines' strengths gave no result.", "A separate calculation of its harmonic spectrum, by frozen waves, found no imaginary mode at its own wavevectors."]}, "run_times": {"this_property": ["r²SCAN+U finite-difference Γ-point phonons with their ground state (56 atoms, 24 k-points, spin-polarised): 2.5 h on 16 vCPUs (AMD EPYC).", "PBEsol single point (56 atoms, 24 k-points, spin-polarised): 12 s on 16 vCPUs (Intel Xeon).", "PBEsol DFPT Raman tensors and χ⁽²⁾ with their ground state, stopped by an error (56 atoms, 36 k-points, spin-polarised): 19 min on 16 vCPUs (AMD EPYC).", "Together these used 45 vCPU-hours."]}}